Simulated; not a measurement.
{"title": "GaCH₃* → Ga* + CH₃*, bridging the two atoms of one dimer (Si and Si) on Si(001)-2×1", "sort": "decomposition of an adsorbed fragment", "process": "epitaxy on Si from the vapour, or its doping, pretreatment or contamination", "equation": "GaCH₃* → Ga* + CH₃*", "surface": "Si(001)-2×1: rows of dimers, eight to a cell. It is clean but for the reacting site. The site is the two atoms of one dimer (Si and Si), which the group bridges. In the equation, * marks a group on the surface.", "series": [{"series": "decomposition of an adsorbed fragment, as the reaction changes (crystal: Si; face: (001)-2×1; cover of the other sites: none; bridging the two atoms of one dimer (Si and Si))", "what_changes": "the reaction", "here": "GaCH₃* → Ga* + CH₃*"}, {"series": "decomposition of an adsorbed fragment, as the crystal changes (reaction: GaCH₃* → Ga* + CH₃*; face: (001)-2×1; cover of the other sites: none; site: the two atoms of one dimer, bridged)", "what_changes": "the crystal", "here": "Si, bridging the two atoms of one dimer (Si and Si)"}, {"series": "decomposition of an adsorbed fragment, as the crystal changes (reaction: GaCH₃* → Ga* + CH₃*; face: (001)-2×1; cover of the other sites: none; strain: that of growth on Si; bridging the two atoms of one dimer (Si and Si))", "what_changes": "the crystal", "here": "Si"}, {"series": "decomposition of an adsorbed fragment, as the site changes (reaction: GaCH₃* → Ga* + CH₃*; crystal: Si; face: (001)-2×1; cover of the other sites: none)", "what_changes": "the site", "here": "bridging the two atoms of one dimer (Si and Si)"}, {"series": "decomposition of an adsorbed fragment, as the top layers change (reaction: GaCH₃* → Ga* + CH₃*; crystal: Si; face: (001)-2×1; cover of the other sites: none; site: the two atoms of one dimer, bridged)", "what_changes": "the top layers", "here": "the crystal's own, bridging the two atoms of one dimer (Si and Si)"}], "method": {"slab": "The slab has 7 atomic layers, and was built at the bulk's r²SCAN+rVV10 lattice constants. Its lowest two layers are held, as is the underside's ending of H. The top's reconstruction and cover were chosen, and weren't tested against others. For this record DFT relaxed all but the 64 held atoms of the slab's 149 (GaSi₁₁₂CH₃₅), in a periodic cell of 15.37 by 15.37 Å at 90° (2.36 nm²) that is 25 Å high.", "dft": "Plane-wave PAW DFT in our DFT code, with a cutoff of 510 eV (around which the plane waves fade out), the single k-point (0.25, 0.25), Gaussian smearing of 0.02 eV and a dipole correction. Structures were converged on r²SCAN+rVV10's own forces, to 0.03 eV/Å unless a doubt says otherwise, by our optimiser, in which a learned potential only chooses the next point. Each energy is then a single point with a search for lower electronic states, magnetic ones included. The values in HSE06-D3(BJ), rev-vdW-DF2 and RPBE are such single points on r²SCAN+rVV10's structures, and not those methods' own minima or saddles. RPBE has no dispersion term, so can put a state that dispersion binds, as it does a large adsorbed molecule, far too high.", "search": "Paths were searched with the potential PET-MAD (PET-MAD-S 1.6, learned from r²SCAN without spin), with D3(BJ) added. From 4 choices of reacting atoms it relaxed 112 poses with the bonds half made, tried to climb from 16 of them to saddles, and drove the bonds from 10 other starts, and found 8 paths, repeats included. 3 of the lowest paths were then tried in DFT. The record gives one that runs downhill from the gas if there is one, and otherwise the lowest, preferring those without side reactions. Each saddle has a negative curvature in DFT, and was followed down on both sides. A lower path, or another reaction altogether, may exist.", "zero_point_terms": "They are harmonic, from the vibrations of 11 atoms at and around the reacting bonds, with all the others held. Each is for r²SCAN+rVV10's own states, and needn't suit a method whose value is between others.", "warnings": "The optimiser's points go through the program's interface for dynamics, which can warn of a trajectory's energy whenever the search jumps to an unrelated structure. A real change of electronic state at a given structure shows against its single point, and is then listed as a doubt."}, "known_errors": ["This sort of step missed our check against measurements. Against a barrier that we estimated from the measured lifetime of SiH₃ on Si(001) and an assumed prefactor, with zero-point terms added and the lowest of our mechanisms, r²SCAN+rVV10 was 0.34 eV too low (36% of its size). On the same structures the error was 0.34 eV (37%) in HSE06-D3(BJ), 0.53 eV (56%) in rev-vdW-DF2, 0.40 eV (43%) in RPBE.", "In 94 random steps of this kind, a second search with two to four times the tries found a path more than 0.1 eV lower, or one with no barrier, in 6, where barriers averaged 1.0 eV. Six slower ones hadn't ended, and neither search can find a mechanism that wasn't among its routes.", "On our structures, mostly of non-metals, VASP's single points repeated 133 of r²SCAN+rVV10's barriers to 0.008 eV on average (1% of their mean size), and 159 reaction energies to 0.012 eV (1%). A finer k-mesh moved such values by under 0.01 eV on average (under 1%), and by 0.17 eV at most.", "Energies are electronic ones, extrapolated to no smearing, with no zero-point, thermal or entropy terms and no spin–orbit coupling. They hold for this slab and coverage, and the slab's size wasn't varied for this case."], "doubts": ["Some of these results are doubtful; see the notes after them."], "reacting_bonds": {"site_and_mechanism": "the group's CH₃ moves to a surface Si atom that is two bonds from its site", "bonds_to_form": ["C146–Si15"], "bonds_to_break": ["Ga145–C146"]}, "outcome": "One saddle was found on the path.", "values": [{"quantity": "barrier", "definition": "The energy of the saddle less that of the path's start.", "eV": {"r²SCAN+rVV10": 0.94, "HSE06-D3(BJ)": 1.01, "rev-vdW-DF2": 0.84, "RPBE": 0.9}, "agreement": "The slab's 3 methods with dispersion span 0.17 eV, or 18% of r²SCAN+rVV10's value.", "zero_point_term_to_add_eV": {"r²SCAN+rVV10": -0.05}}, {"quantity": "reverse barrier", "definition": "The energy of the saddle less that of the path's end.", "eV": {"r²SCAN+rVV10": 1.98, "HSE06-D3(BJ)": 2.04, "rev-vdW-DF2": 1.93, "RPBE": 1.93}, "agreement": "The slab's 3 methods with dispersion span 0.11 eV, or 6% of r²SCAN+rVV10's value.", "zero_point_term_to_add_eV": {"r²SCAN+rVV10": -0.08}}, {"quantity": "reaction energy", "definition": "The energy of the path's end less that of the surface before the step. It's negative where the step releases energy. The product is the minimum in which this path ends, and may not be the lowest.", "eV": {"r²SCAN+rVV10": -1.22, "HSE06-D3(BJ)": -1.24, "rev-vdW-DF2": -1.32, "RPBE": -1.08}, "agreement": "The slab's 3 methods with dispersion agree on the sign, and span 0.10 eV, or 8% of r²SCAN+rVV10's value. RPBE, without dispersion, has the same sign as r²SCAN+rVV10.", "zero_point_term_to_add_eV": {"r²SCAN+rVV10": 0.03}}], "rate_constants": {"about": "log₁₀ of rates in s⁻¹ over one saddle at one site, by harmonic transition-state theory. Each takes its method's energies, and r²SCAN+rVV10's quantum vibrations of the atoms that the zero-point terms cover, with those under 50 cm⁻¹ raised to that. The spread is that of the methods with dispersion. It isn't the whole error, since tunnelling, other paths, anharmonic motion and the other atoms' entropy are left out. None is given where a barrier is too low for the theory, or from a molecule that the method binds by under 3kT. They haven't been checked against measurements, and aren't rates of growth or etching.", "tables": [{"of": "From the path's start over the saddle.", "rates": [{"celsius": 400, "log10_per_second": {"r²SCAN+rVV10": 5.7, "HSE06-D3(BJ)": 5.2, "rev-vdW-DF2": 6.4, "RPBE": 6.0}, "spread_in_decades": 1.2}, {"celsius": 600, "log10_per_second": {"r²SCAN+rVV10": 7.2, "HSE06-D3(BJ)": 6.8, "rev-vdW-DF2": 7.8, "RPBE": 7.5}, "spread_in_decades": 1.0}, {"celsius": 800, "log10_per_second": {"r²SCAN+rVV10": 8.2, "HSE06-D3(BJ)": 7.9, "rev-vdW-DF2": 8.7, "RPBE": 8.4}, "spread_in_decades": 0.8}, {"celsius": 1000, "log10_per_second": {"r²SCAN+rVV10": 8.9, "HSE06-D3(BJ)": 8.6, "rev-vdW-DF2": 9.3, "RPBE": 9.1}, "spread_in_decades": 0.7}]}, {"of": "Backwards from the path's end over the saddle.", "rates": [{"celsius": 400, "log10_per_second": {"r²SCAN+rVV10": -1.2, "HSE06-D3(BJ)": -1.7, "rev-vdW-DF2": -0.9, "RPBE": -0.9}, "spread_in_decades": 0.8}, {"celsius": 600, "log10_per_second": {"r²SCAN+rVV10": 2.1, "HSE06-D3(BJ)": 1.7, "rev-vdW-DF2": 2.4, "RPBE": 2.4}, "spread_in_decades": 0.7}, {"celsius": 800, "log10_per_second": {"r²SCAN+rVV10": 4.2, "HSE06-D3(BJ)": 3.9, "rev-vdW-DF2": 4.4, "RPBE": 4.4}, "spread_in_decades": 0.5}, {"celsius": 1000, "log10_per_second": {"r²SCAN+rVV10": 5.6, "HSE06-D3(BJ)": 5.4, "rev-vdW-DF2": 5.8, "RPBE": 5.8}, "spread_in_decades": 0.4}]}]}, "notes": ["A separate search over sites and conformers found no product of this equation alone that lies more than 0.05 eV below this path's.", "HSE06-D3(BJ)'s values are less sure, since the program warned of the surface before the step, the path's start, the saddle and the path's end (dispersion reference change)."], "states": {"about": "All of these are r²SCAN+rVV10's, unless a key names another method. An atom's number is its place in the cell, and a bonded neighbour is any atom within about 1.3 times the sum of the covalent radii, which at a saddle can be a mere contact. Energies count from the surface before the step, with any arriving gas far away. An imaginary wavenumber is from DFT's curvature along a direction that the optimiser's model gave, so its size is a lower limit. Stiff vibrations are the harmonic ones above 1300 cm⁻¹, of the atoms around the reacting bonds alone. Bader's charges are left out where their basins were doubtful, and on a slab with covalent bonds between like atoms, where their signs can mislead. Löwdin's are on another scale, and are too positive by the electrons that their orbitals miss, as their mean shows. A slab's gap and edges are those of the whole thin slab at its k-points, surface states and underside included, so they aren't the material's own. Those points omit Γ, so they can overstate even the slab's gap, and serve only to compare states. The dipole is the whole cell's, and is positive where its positive end is on top.", "in_order": [{"state": "the surface before the step", "is": "a minimum", "energy_eV": 0.0, "lengths_Å": {"C146–Si15": 5.99, "Ga145–C146": 1.94}, "stiff_vibrations_per_cm": [1437, 1441, 3030, 3122, 3144], "bonded_neighbours_Å": {"Si15": "Si31 2.32, Si27 2.33, Si16 2.33", "Ga145": "C146 1.94, Si12 2.36, Si11 2.46", "C146": "H148 1.09, H149 1.09, H147 1.09, Ga145 1.94"}, "loewdin_charges_e": {"Si15": 0.23, "Ga145": 0.5, "C146": -0.74, "mean of all atoms": 0.04}, "gap_eV": {"r²SCAN+rVV10": 0.63, "HSE06-D3(BJ)": 1.01}, "band_edges_from_the_vacuum_eV": {"r²SCAN+rVV10": {"highest_filled": -5.02, "lowest_empty": -4.39}, "HSE06-D3(BJ)": {"highest_filled": -5.19, "lowest_empty": -4.18}}, "dipole_e_Å": 0.13}, {"state": "the path's start", "is": "a minimum", "energy_eV": -0.18, "lengths_Å": {"C146–Si15": 5.88, "Ga145–C146": 1.96}, "stiff_vibrations_per_cm": [1427, 1434, 3021, 3102, 3134], "bonded_neighbours_Å": {"Si15": "Si27 2.30, Si31 2.32, Si16 2.35", "Ga145": "C146 1.96, Si12 2.42, Si16 2.50, Si28 2.84", "C146": "H149 1.09, H148 1.09, H147 1.09, Ga145 1.96"}, "loewdin_charges_e": {"Si15": 0.25, "Ga145": 0.39, "C146": -0.73, "mean of all atoms": 0.04}, "gap_eV": {"r²SCAN+rVV10": 0.5, "HSE06-D3(BJ)": 0.84}, "dipole_e_Å": -0.07, "other_bonds_since_the_reactants": "Si16–Ga145 and Si28–Ga145 formed, and Si11–Ga145 parted"}, {"state": "the saddle", "is": "a saddle", "energy_eV": 0.75, "lengths_Å": {"C146–Si15": 2.56, "Ga145–C146": 2.1}, "angles_deg": {"Ga145–C146–Si15": 76}, "imaginary_wavenumber_per_cm": 242, "stiff_vibrations_per_cm": [1382, 1417, 2837, 3023, 3146], "bonded_neighbours_Å": {"Si15": "Si27 2.34, Si31 2.39, Si16 2.41, Ga145 2.89", "Ga145": "C146 2.10, Si16 2.45, Si12 2.55, Si15 2.89", "C146": "H149 1.09, H147 1.10, H148 1.11, Ga145 2.10"}, "loewdin_charges_e": {"Si15": 0.32, "Ga145": 0.28, "C146": -0.71, "mean of all atoms": 0.04}, "gap_eV": {"r²SCAN+rVV10": 0.58, "HSE06-D3(BJ)": 0.94}, "dipole_e_Å": 0.04, "other_bonds_since_the_reactants": "Si16–Ga145 formed, and Si11–Ga145 parted"}, {"state": "the path's end", "is": "a minimum", "energy_eV": -1.22, "lengths_Å": {"C146–Si15": 1.88, "Ga145–C146": 4.14}, "stiff_vibrations_per_cm": [1440, 1446, 3012, 3095, 3110], "bonded_neighbours_Å": {"Si15": "C146 1.88, Si27 2.36, Si31 2.36, Si16 2.43", "Ga145": "Si16 2.48, Si12 2.49, Si28 2.80", "C146": "H147 1.09, H149 1.09, H148 1.09, Si15 1.88"}, "loewdin_charges_e": {"Si15": 0.39, "Ga145": 0.18, "C146": -0.72, "mean of all atoms": 0.04}, "gap_eV": {"r²SCAN+rVV10": 0.59, "HSE06-D3(BJ)": 0.97}, "dipole_e_Å": -0.05, "other_bonds_since_the_reactants": "Si16–Ga145 and Si28–Ga145 formed, and Si11–Ga145 parted"}]}, "structures": {"about": "Positions in Å of the reacting groups and the atoms that hold them, with the vacuum along +z. The slab is periodic in its plane, so two bonded atoms may be printed a cell apart. The minima and saddles are r²SCAN+rVV10's.", "the path's start": "Si12 10.71 7.81 14.98; Si15 8.55 11.48 14.49; Si16 10.84 11.40 15.04; Si27 7.75 9.46 13.76; Si28 11.38 9.60 13.56; Si31 7.79 13.56 13.81; Ga145 11.75 9.49 16.38; C146 13.45 9.83 17.30; H147 14.09 10.42 16.64; H148 13.25 10.41 18.20; H149 13.95 8.90 17.56", "the saddle": "Si12 10.55 7.88 14.94; Si15 8.62 11.39 14.69; Si16 11.02 11.49 14.95; Si27 7.77 9.44 13.73; Si28 11.43 9.63 13.60; Si31 7.83 13.48 13.86; Ga145 10.19 9.83 16.54; C146 8.38 10.70 17.15; H147 8.73 11.12 18.10; H148 7.85 11.57 16.71; H149 7.62 9.93 17.32", "the path's end": "Si12 10.62 7.72 14.78; Si15 8.30 11.50 14.98; Si16 10.73 11.46 14.92; Si27 7.78 9.54 13.79; Si28 11.38 9.62 13.58; Si31 7.82 13.49 13.80; Ga145 11.27 9.52 16.37; C146 7.66 11.51 16.76; H147 8.06 12.36 17.31; H148 6.57 11.59 16.74; H149 7.92 10.58 17.27"}, "notes_on_the_results": {"doubts": ["As relaxed, the path's start differs from the surface as it was built and described: it has gained 1 Si–Ga bond and has lost 1 Si–Ga bond."]}, "run_times": ["relaxations with the learned potential PET-MAD and D3(BJ) (149 atoms): 51 s on 8 vCPUs (Intel Xeon).", "r²SCAN+rVV10 relaxation in our DFT code, with the learned potential PET-MAD choosing the steps, 7 runs (149 atoms): 84 to 172 s each on 16 vCPUs (AMD EPYC).", "r²SCAN+rVV10 single point in our DFT code, with a search for lower electronic states, 10 runs (149 atoms): 135 to 333 s each on 16 vCPUs (AMD EPYC, Intel Xeon).", "search for the step's paths with the learned potential PET-MAD and D3(BJ) (149 atoms): 3,325 s on 16 vCPUs (Intel Xeon).", "r²SCAN+rVV10 search for saddles and their ends in our DFT code, with the learned potential PET-MAD choosing the steps (149 atoms): 1,502 s on 16 vCPUs (AMD EPYC).", "rev-vdW-DF2 single point in our DFT code, with a search for lower electronic states (149 atoms): 147 s on 16 vCPUs (Intel Xeon).", "RPBE single point in our DFT code, with a search for lower electronic states (149 atoms): 133 s on 16 vCPUs (AMD EPYC 9755).", "HSE06-D3(BJ) single point in our DFT code, with a search for lower electronic states (149 atoms): 804 s on 16 vCPUs (AMD EPYC).", "rev-vdW-DF2 single points on 3 structures in our DFT code, with a search for lower electronic states (149 atoms): 518 s on 16 vCPUs (AMD EPYC 9755).", "RPBE single points on 3 structures in our DFT code, with a search for lower electronic states (149 atoms): 189 s on 16 vCPUs (AMD EPYC).", "HSE06-D3(BJ) single points on 3 structures in our DFT code, with a search for lower electronic states (149 atoms): 1,865 s on 16 vCPUs (AMD EPYC).", "r²SCAN+rVV10 force constants by finite differences in our DFT code, 4 runs (149 atoms): 825 to 1,270 s each on 16 vCPUs (AMD EPYC, Intel Xeon).", "search for the lowest product with the learned potential PET-MAD and D3(BJ) (149 atoms): 665 s on 16 vCPUs (AMD EPYC)."]}